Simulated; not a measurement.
{"formula": "CaZrGeO5", "space_group": "P-1", "property": "point defect", "of": {"defect": "Nb on Zr's site", "site": ["Zr", "1a", 0, 0, 0]}, "method": {"name": "HSE06 supercell at one k-point, with the atoms held where r²SCAN left them after a search in PBEsol, and corrected for its size", "program": "VASP 6.6.1, with our DFT code for the band gap and the permittivities, and pydefect 0.10.1 for the correction", "known_error": "Twenty donors' levels were 0.13 eV from measured ones on average, but the eight deeper than 0.1 eV were 0.3 off and the worst 1.2."}, "notes": ["VASP then ran HSE06 on five of the defect's structures and on the perfect cell, with the atoms held. Those are the states that were stable in r²SCAN or might become so, with any other spin that lay lowest in PBEsol but that neither of the two could hold, and the hybrid hasn't tested any other charge. The valence-band top is the perfect cell's highest level, moved by r²SCAN's step from its k-point to the true top, and the gap of 5.7 eV is HSE06's by our DFT code.", "Where Nb has a partly filled d or f shell, its levels are less sure, since its structures and spins come from semilocal functionals, and a hybrid too can misplace such a shell.", "Each charge's spin was chosen at a k-point that splits degenerate levels, and in PBEsol unless another came close there, so a higher one may be the true one. Only the nearest neighbours are listed, so longer bonds may be left out.", "The remaining notes are on the crystal's structure and ground state.", "The gap in r²SCAN is typically 20 to 30% too narrow, by our tests."], "caution": "Some of these results are doubtful; see the notes after them.", "values": {"host_band_gap_eV": 5.67, "stable_charges": null, "transition_levels": [{"charges": "+1/0", "above_valence_band_eV": 3.89, "below_conduction_band_eV": 1.78}, {"charges": "0/-2", "above_valence_band_eV": null, "below_conduction_band_eV": null}, {"charges": "-2/-3", "above_valence_band_eV": 5.32, "below_conduction_band_eV": 0.34}]}, "structure": {"cell": {"a": 5.579, "b": 5.79, "c": 7.469, "alpha": 104.42, "beta": 101.78, "gamma": 107.29}, "sites": [["Ca", "2i", 0.3462, 0.6811, 0.2052], ["Zr", "1a", 0, 0, 0], ["Zr", "1b", 0, 0, 0.5], ["Ge", "2i", 0.3148, 0.6747, 0.7508], ["O", "2i", 0.0734, 0.6627, 0.8728], ["O", "2i", 0.1028, 0.9303, 0.2509], ["O", "2i", 0.2829, 0.3748, 0.6045], ["O", "2i", 0.3112, 0.891, 0.6251], ["O", "2i", 0.3975, 0.2459, 0.0567]], "relaxed_in": "r²SCAN", "starting_structure": "a calculated one from the Materials Project"}, "ground_state": {"method": "r²SCAN", "program": "our DFT code", "energy_above_hull_meV_per_atom": 10, "magnetic_order": "none"}, "notes_on_the_results": {"notes": ["Charges from +1 to −3 were calculated, in a supercell of 80 atoms whose images lie 10.5 Å apart. There, at one mean-value k-point, away from Γ, VASP relaxed 25 defect structures with PBEsol, and then, with r²SCAN, the best at each charge that the defect held. A relaxation stops, often at its first step in the second functional, once it is predicted to gain under 4 meV more in the first or 8 meV in the second, and that gain is counted. One that runs out of steps may have up to 50 meV left. The size correction (after Kumagai and Oba) uses a static permittivity of 13 to 20 by axis. Of two sites it is on the one that is lowest at a charge of +1, by 0.06 eV in PBEsol. Its other charges were started only there, and on another site its levels may differ.", "The study in r²SCAN has these doubts. The closed shell at a charge of −1 came out unstable beside a stable open one, from whose structure it wasn't started. So a lower form or spin of it may have been missed, and its energy and levels aren't settled. The hybrid ran only on its structures, so a level beside a charge of −1 isn't settled here either.", "As the Fermi level rises through the gap, the defect's charge seems to go from +1 to 0, then −2, then −3. (+1/0) lies 3.89 eV above the valence-band top and 1.78 eV below the conduction-band bottom. (0/−2) isn't settled, and came out 4.90 eV above the valence-band top and 0.77 eV below the conduction-band bottom. It takes more than one electron at once (negative U), and there the charge −1 lies 0.69 eV higher. (−2/−3) lies 5.32 eV above the valence-band top and 0.34 eV below the conduction-band bottom.", "Counting from the valence-band top, the study from r²SCAN's energies, in the same gap, has (+1/0) at 4.02 eV; (0/−2) at 4.72 eV; (−2/−3) at 5.12 eV. Not all of that study's levels are settled.", "At a charge of +1, it has 6 O at 1.93 to 2.07 Å, where Zr had 6 O at 2.02 to 2.14 Å. At a charge of 0, with one unpaired electron and 89% of the atoms' spin on one Nb, it has 6 O at 1.96 to 2.17 Å, where Zr had 6 O at 2.02 to 2.14 Å. At a charge of −2, with one unpaired electron and 90% of the atoms' spin on one Nb, it has 6 O at 2.00 to 2.24 Å, where Zr had 6 O at 2.02 to 2.14 Å, and lies 0.3 Å off the site, and one O atom has moved 1.8 Å off its site. At a charge of −3, it has 6 O at 1.82 to 2.22 Å, where Zr had 6 O at 2.02 to 2.14 Å, and lies 0.4 Å off the site, and one O atom has moved 1.9 Å off its site.", "HSE06 often makes so wide a gap too narrow, by a few tenths of an eV or, in the widest, by over 2 eV, so levels may lie further from one edge or both than is given, and one just inside the true gap may be missed."]}, "run_times": {"this_property": ["Our DFT code, r²SCAN single point (16 atoms, 48 k-points): 13 s on 4 vCPUs (AMD EPYC).", "Our DFT code, HSE06 single point with band energies (16 atoms, 36 k-points, bands at 2 k-points): 76 s on 16 vCPUs (AMD EPYC).", "Our DFT code, r²SCAN single point with band energies (16 atoms, 120 k-points, bands at 4 k-points): 9 s on 16 vCPUs (AMD EPYC).", "Our DFT code, r²SCAN DFPT Γ-point phonons, permittivity and Born charges with their ground state (16 atoms, 48 k-points, further k-points of its own for the field's response): 41 s on 16 vCPUs (AMD EPYC).", "pydefect, finite-size charge corrections, 30 runs: 2 to 3 s each on 4 vCPUs (AMD EPYC), summing to 76 s.", "Its runs, timed or not, include those on the perfect crystal, and the semilocal search for the defect's structures."]}}